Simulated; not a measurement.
{"formula": "CuCo2Cr6Se12", "space_group": "C2/m", "property": "band gap", "method": {"name": "HSE06, without phonons or spin–orbit coupling", "program": "dft", "known_error": "In our tests HSE06 left no gap in two magnets that are measured to have one of about 1 eV or more."}, "notes": ["The calculation keeps the crystal's symmetry, so it could miss a gap that needs orbitals or charges to order, or atoms to pair.", "The remaining notes are on the crystal's structure and ground state.", "Without a U, r²SCAN can turn an insulating sulfide or selenide with moments into a metal, as r²SCAN did GaV₄S₈ in our tests, though most such metals had no gap in HSE06 either.", "r²SCAN can give a metal moments that are too large, or that the real one lacks, and can choose the wrong order."], "caution": "The crystal's structure or ground state is in some doubt; see the notes after the results.", "values": {"band_gap_eV": 0.0}, "structure": {"cell": {"a": 13.152, "b": 3.652, "c": 17.19, "beta": 103.88}, "sites": [["Cu", "2a", 0, 0, 0], ["Co", "4i", 0.3352, 0, 0.3331], ["Cr", "4i", 0.1693, 0, 0.4253], ["Cr", "4i", 0.1674, 0, 0.9091], ["Cr", "4i", 0.501, 0, 0.2442], ["Se", "4i", 0.0227, 0, 0.6548], ["Se", "4i", 0.0271, 0, 0.1528], ["Se", "4i", 0.3066, 0, 0.1831], ["Se", "4i", 0.3082, 0, 0.6754], ["Se", "4i", 0.3567, 0, 0.9912], ["Se", "4i", 0.3628, 0, 0.484]], "relaxed_in": "r²SCAN", "starting_structure": "a calculated one from the Materials Project"}, "ground_state": {"method": "r²SCAN", "program": "dft", "energy_above_hull_meV_per_atom": 50, "band_gap_eV": 0.0, "magnetic_order": "antiferromagnetic", "kind_of_order_is_decided_in_this_method": false}, "notes_on_the_results": {"notes": ["The remaining notes are on the crystal's structure and ground state.", "The magnetic order is undecided, since the lowest states are too close to rank with confidence."]}, "run_times": {"this_property": ["HSE06 single point with band energies, 2 runs (42 atoms, 12 k-points, bands at 3 k-points, spin-polarised): 2.8 to 2.9 min each on 32 vCPUs (AMD EPYC).", "PBEsol+U single point, 6 runs (42 atoms, 12 k-points, spin-polarised): 16 to 40 s each on 16 vCPUs (AMD EPYC), summing to 2.8 min.", "PBEsol+U search for the lowest filling of the orbitals (42 atoms, 12 k-points, spin-polarised, light settings): 7.2 min on 16 vCPUs (AMD EPYC).", "Together these used 5.7 vCPU-hours."]}}